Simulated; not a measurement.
{"what": "The passage of one N atom through graphene with a trivacancy.", "series": ["Non-metal atoms through graphene with a trivacancy (the atom changes)", "N atoms through openings in graphene (the opening changes)"], "method": "Plane-wave PAW DFT in VASP 6.6.1, with Gaussian smearing of 0.05 eV, and a correction of the energy for the cell's dipole. Structures, and every value that names no other method, are from r²SCAN+rVV10 on a shifted 2×2 k-mesh, at its own lattice constant. Structures, paths and vibrations are on quicker settings (450 eV, coarser grids and softer datasets), and the values under energies are single points at 500 eV. At each minimum and top the next lower total moment was tried too. So was the next higher, if the free guest and the empty sheet have that much, if moments were opposed, or if the gap for turning a spin was under 1.2 eV. Where a low-lying state had two or more unpaired electrons on separate atoms, one start with those opposed was tried as well. The values of HSE06+D3(BJ), rev-vdW-DF2, RPBE+D3(0) are single points at those structures, from r²SCAN+rVV10's lowest spin state and any of another total within 0.4 eV, and not their own minima or saddles. D3 is added by the library dftd3, with no three-body term. Each value under energies includes the change that r²SCAN+rVV10 gave on a shifted 4×4 k-mesh. The periodic cell is neutral, with one guest, and the sheet free-standing, with no substrate or field. Spin is collinear, with no spin–orbit coupling. Energies are static, with no zero-point or thermal terms, except where they say so.", "search": "The learned potential PET-MAD-S 1.6 proposed the structures: it dropped the atom on up to ten spots of each face (or of one, where they're alike) and put it at 16 random places in the sheet, all within 2.9 Å of the defect's middle. The minima and tops given here were then relaxed in r²SCAN+rVV10, with every atom free and the cell fixed, by our own optimiser. A hop's images were roughly relaxed across it, each with a spring to its proposed place, and its saddle was then converged with no spring. A saddle's order was tested only in the guest's own vibrations. The atom was also dropped into the widest channel in r²SCAN+rVV10 itself, and straight over the potential's best landing if that lay within the sheet and no other drop had reached it. The path is the lowest over all those hops, which may be joined through copies by symmetry. Hops that looked far lower than the highest weren't climbed. No path was tried on which the atom stays behind in place of one of the sheet's, or carries one away, so a lower route may exist.", "lab_check": "This kind missed its only measured barrier: r²SCAN+rVV10 gives 4.2 eV for H through flat graphene, four times the 1.0 eV that one lab infers for it (Sun et al., arXiv:1912.09220), perhaps of another process. H's binding to graphene is within 3% of a value inferred from its lifetime on graphite, and Si's bond in graphene's vacancy within 4% of its imaged length. Six of seven observed sites or moments are right. The exception is H on h-BN, which is seen on B in a thin film, and here rests unbonded. Nothing is checked for the chalcogenides, or for a barrier at a defect.", "known_errors": "The search can miss a lower path or minimum. Two random cases that were searched again, harder and from another seed, gave the same within 1 meV, which is too few to say how often. The cell's size is still untested for atoms. The other functionals are at the main one's lattice constant, so part of their spread is strain. In graphene and h-BN, RPBE gains about 0.8 eV for each Å by which the sheet's bonds lengthen in all, which can be most of a low barrier, and rev-vdW-DF2 a third of that. ", "definitions": "A minimum counts if the guest has pulled none of the sheet's atoms from its place and lies within 3.7 Å of the defect's axis, or else only where no other was found. A landing is the lowest such one that an atom dropped from that side relaxed into, which can lie within the sheet, or any lower one on the paths at over 0.5 Å from the middle on that side, if the way from there has the same top. A barrier is the path's top over that landing, so it leaves out the energy to get away again afterwards. The binding energy is the free atom's and the empty sheet's, less that of the deepest minimum that counts, which needn't lie on the path. A height is over the sheet's middle plane, as that lies about the atom. ", "empty_sheet": {"cell": "C69", "lattice_constant_A": 2.456, "faces_are_alike": true, "widest_straight_channel_radius_to_the_nuclei_A": 1.9, "buckling_A": 0.0, "cell_moment_muB": {"r²SCAN+rVV10": 1.0, "HSE06+D3(BJ)": 1.0, "rev-vdW-DF2": 1.0, "RPBE+D3(0)": 1.0}, "about": "It was relaxed from the lowest form that an earlier search, in our DFT code, had found from starts near the plain cut. One whose atoms have hopped to other sites could be lower.", "largest_move_as_the_opening_relaxed_A": 0.47}, "free_atom_moment_muB": {"r²SCAN+rVV10": 3.0, "HSE06+D3(BJ)": 3.0, "rev-vdW-DF2": 3.0, "RPBE+D3(0)": 3.0}, "outcome": "From above the atom relaxes as far as it does from below, so no barrier was found on the way in. What holds it back is the depth of its minimum. Another drop stopped further out, at a height of 1.1 Å and 3.9 eV higher in r²SCAN+rVV10, and the hop in from there wasn't climbed. In r²SCAN+rVV10 the opening holds the atom 7.8 eV more tightly than the perfect sheet's face does, so getting away costs more than passing.", "energies": {"barrier_from_above_eV": {"r²SCAN+rVV10": 0.0}, "binding_energy_eV": {"r²SCAN+rVV10": 8.3, "HSE06+D3(BJ)": 8.58, "rev-vdW-DF2": 8.35, "RPBE+D3(0)": 7.82}, "deepest_minimum_over_half_a_molecule_of_N₂_eV": {"r²SCAN+rVV10": -3.52, "HSE06+D3(BJ)": -3.71, "rev-vdW-DF2": -3.23, "RPBE+D3(0)": -2.79}, "deepest_minimum_over_an_adatom_on_the_perfect_sheet_eV": {"r²SCAN+rVV10": -7.84, "HSE06+D3(BJ)": -8.17, "rev-vdW-DF2": -7.56, "RPBE+D3(0)": -7.17}}, "agreement": {"binding_energy": "The 4 functionals span 0.76 eV (9% of r²SCAN+rVV10's value), and agree on the sign."}, "landing_from_above": {"height_A": 0.0, "nearest_neighbours_A": {"C": [1.33, 1.34]}, "moment_in_the_guest's_paw_sphere_muB": 0.12, "guest_bader_charge_e": -1.28, "largest_move_of_a_sheet_atom_A": 0.28, "sheet_bonds_opened": ["C–C from 1.80 to 2.33 Å"], "cell_moment_muB": {"r²SCAN+rVV10": 1.0, "HSE06+D3(BJ)": 1.0, "rev-vdW-DF2": 1.0, "RPBE+D3(0)": 1.0}}, "held_in_the_widest_channel": {"about": "In r²SCAN+rVV10 on the quicker settings, with the atom held at the height at which that is narrowest, and all else roughly relaxed on a spring. It needn't be a minimum or a saddle.", "over_the_free_atom_eV": -3.27}, "structures": {"about": "Cartesian positions in Å, from r²SCAN+rVV10, of the guest and then of 24 of the sheet's atoms about its way.", "cell": [[14.737, 0.0, 0.0], [-7.368, 12.762, 0.0], [0.0, 0.0, 14.0]], "empty": ["C -1.23 2.19 0.00", "C 0.00 1.60 0.00", "C -1.24 3.63 0.00", "C 2.44 -4.03 0.00", "C 1.39 -1.62 0.00", "C 2.46 -2.60 0.00", "C 2.37 -0.11 0.00", "C 3.69 -0.62 0.00", "C 1.23 2.19 0.00", "C 2.40 1.37 0.00", "C 0.00 4.33 0.00", "C 1.24 3.63 0.00", "C 3.74 -2.02 0.00", "C 4.91 0.11 0.00", "C 3.64 2.16 0.00", "C 4.90 1.53 0.00", "C -3.69 -0.61 0.00", "C -2.46 -2.60 0.00", "C -2.38 -0.10 0.00", "C -2.40 1.37 0.00", "C 0.00 -3.87 0.00", "C 1.20 -4.69 0.00", "C -1.39 -1.64 0.00", "C 0.00 -2.22 0.00"], "landing_from_above": ["N 1.29 -0.52 0.01", "C -1.18 2.20 0.00", "C 0.05 1.62 0.00", "C -1.22 3.64 0.00", "C 2.43 -4.07 0.00", "C 1.23 -1.85 0.00", "C 2.43 -2.65 0.00", "C 2.47 0.12 0.01", "C 3.71 -0.57 0.00", "C 1.26 2.27 0.00", "C 2.49 1.55 0.01", "C 0.00 4.37 0.00", "C 1.25 3.69 0.00", "C 3.68 -1.98 0.00", "C 4.93 0.15 0.00", "C 3.70 2.27 0.00", "C 4.94 1.56 0.00", "C -3.68 -0.62 0.00", "C -2.50 -2.65 0.00", "C -2.39 -0.09 0.00", "C -2.37 1.37 0.00", "C -0.05 -3.98 0.00", "C 1.19 -4.75 0.00", "C -1.39 -1.79 0.00", "C -0.10 -2.48 0.00"]}, "run_times": ["r²SCAN+rVV10 relaxations of the perfect sheet's unit in VASP, at eight lattice constants (2 atoms): 292 s on 8 vCPUs (AMD EPYC).", "r²SCAN+rVV10 relaxation in VASP, with any trials of other spin states, 7 runs (69 to 70 atoms): 2,630 to 20,165 s each on 16 vCPUs (AMD EPYC, Intel Xeon).", "a search for resting places and paths, by the learned potential PET-MAD-S 1.6 (70 atoms): 93 s on 8 vCPUs (Intel Xeon).", "r²SCAN+rVV10 relaxation of one image across its path, in VASP (70 atoms): 5,736 s on 16 vCPUs (AMD EPYC).", "single points in VASP, with any trials of other spin states, by r²SCAN+rVV10, rev-vdW-DF2, RPBE+D3(0), 2 runs (69 to 70 atoms): 7,873 to 8,051 s each on 16 vCPUs (AMD EPYC, Intel Xeon).", "single points in VASP, with any trials of other spin states, by r²SCAN+rVV10, HSE06+D3(BJ), 2 runs (69 to 70 atoms): 4,045 to 7,857 s each on 32 vCPUs (AMD EPYC, Intel Xeon).", "single points in VASP, with any trials of other spin states, by r²SCAN+rVV10, rev-vdW-DF2, RPBE+D3(0), 2 runs (1 to 2 atoms): 185 to 362 s each on 8 vCPUs (AMD EPYC, Intel Xeon).", "single points in VASP, with any trials of other spin states, by r²SCAN+rVV10, HSE06+D3(BJ), 2 runs (1 to 2 atoms): 123 to 265 s each on 8 vCPUs (AMD EPYC, Intel Xeon).", "single points in VASP, with any trials of other spin states, by r²SCAN+rVV10 (1 atoms): 145 s on 8 vCPUs (AMD EPYC).", "r²SCAN+rVV10 relaxation in VASP, with any trials of other spin states (2 atoms): 235 s on 8 vCPUs (AMD EPYC)."]}